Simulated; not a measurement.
{"material": "amorphous InGaZnO₄", "defect": "Cr in place of In", "method": "These results are calculated by density functional theory, in the hybrid HSE06 unless a key names another functional. The film is modelled by 6 periodic cells, with no surface, which were chosen from 8 for a low energy and a wide gap. First the learned potential PET-MAD-S 1.6 quenched them from the melt at about 60 K/ps, with springs to keep hot anions from pairing. r²SCAN then aged each by keeping whichever of over 100 local disturbances lowered it, and r²SCAN+rVV10 relaxed it to zero stress. Plain r²SCAN then relaxed its atoms once more. Each site is a random In atom of a cell. The film only relaxes about the defect, and isn't melted or annealed with it, so an impurity that was there during growth may be bonded otherwise. Our plane-wave PAW DFT code relaxed each charge at fixed volume and spin, first in r²SCAN (500 eV) from distorted starts and from the neighbouring charges' structures, and then in HSE06 (450 eV) from the best of those, and at some sites also from the bond that two holes make in the cell with nothing added, at the k-point (¼, ¼, ¼), with Γ too for the band edges. Spin–orbit coupling and zero-point motion are left out. Charged cells have Kumagai and Oba's correction, and vertical levels that of Gake et al., both in our own code, with the film's dielectric constants from perturbation theory in r²SCAN, at Γ in one to three of its cells. A carrier that is trapped away from the defect gets a point charge of its own, even in a neutral cell. Where such a neutral has one pair and no spin, the defect's point charge is shifted by the dipole of the ions' moves. With a distant carrier the correction is rough, and can be off by more than the error stated below.", "known_error": "In our tests, mostly on vacancies, H and main-group guests in oxides and nitrides, a site's thermodynamic level in HSE06 moved by 0.05 eV in VASP at the same structures (root mean square), by 0.2 in a cell four times as large, and by 0.2 with 60% more starts, which moved a mean of six sites by 0.1. Most hardly moved, and a few by 1 eV or more. Those starts moved HSE06's vertical levels by 0.4 eV, and formation energies in both HSE06 and r²SCAN by 0.2, apart from two sites in Si₃N₄. Where we compared them, HSE06's gaps of such cells lay from about 1.5 eV under measured ones (SiO₂ and AlN) to about 1 over (Nb₂O₅), so whether a level near an edge is in a real film's gap isn't settled.", "check_against_measurements": "In HSE06, eleven vertical levels in amorphous oxides were 0.9 eV from measured absorption, photoemission and detrapping energies (root mean square), which misses our bar of 0.6, though an absorption also has the attraction that these leave out. The error in a change was 1.2 eV, against 2.1 for predicting none. HSE06's thermodynamic levels in two silicate glasses failed against redox potentials in melts: under 80% of pairs were in order, and changes were worse than predicting none. A melt compensates each charge and these cells don't, and the errors follow the defect's charge, by about 1 eV for each unit.", "definitions": "A level is the Fermi level at which two relaxed charges are equal in energy, whatever barrier lies between them. A vertical level keeps the atoms of its first charge, and has no attraction between electron and hole. Each method's edges are its own highest filled and lowest empty levels of the same cell with nothing added. They can be tail states, and they and the film's own traps can lie on the miscoordinated atoms that a fast quench leaves. U is the level at which a charge gains an electron less that at which it loses one. It is given only at sites where every carrier is on or beside the defect, and the spin on the Cr changes in both steps with no bond between anions made or broken, so its mean needn't be the difference of the mean levels. A carrier counts as spread if under about half of it lies in a sphere of 15 atoms' volume. So small a cell can't hold a shallow, hydrogen-like state. A state with no unpaired electron is spin-restricted. Some vertical levels' final states were also tried with two unpaired electrons, of parallel or opposed spins, and the lowest that is on or beside the defect counts. Each method has its own state of each charge, which is the lowest that it found before any correction, except that one with a spread carrier has to be 0.7 eV lower to count, and one with a carrier trapped elsewhere 0.5 eV. Charges that weren't tried can be lower, as the film itself can trap further carriers. A bond is any contact within 0.45 Å of the covalent radii's sum that no third atom bridges at over 80°. But two cations, or two anions, that have two N or O neighbours in common count as bonded only if they share a filled orbital near the gap. Formation energies have the Fermi level at the method's own valence edge, and exchange atoms with bcc Cr and tetragonal In. They leave out what the glass itself gained, where undoing the defect shows a gain. If the Cr held all the change, its formal valence would be the charge plus 3. An atom's spin or share is that in its Voronoi cell. Where a state lists contacts between the film's cations, two that have an N or O neighbour in common appear only if they share a filled orbital near the gap. A real bond can be missing from that list.", "charges_tried": ["+3", "+2", "+1", "0", "−1"], "site": "2 of 6", "place_angstrom": [5.58, 7.35, 9.18], "bonds_of_the_In_that_was_there_in_r2scan": "O at 2.10, O at 2.12, O at 2.13, O at 2.14, O at 2.15 Å", "the_host_cells_atoms_by_number_of_bonds_in_r2scan": {"Ga": {"4": 6, "5": 8, "6": 1}, "In": {"5": 10, "6": 5}, "O": {"3": 24, "4": 36}, "Zn": {"4": 9, "5": 6}}, "structure_before_relaxing_made_from_the_r2scan_host": {"lattice_angstrom": [[10.762, 0.066, 0.097], [0.063, 10.805, 0.177], [0.095, 0.18, 10.939]], "positions_angstrom": {"Ga1": [2.59, 1.94, 9.95], "Ga2": [9.46, 5.18, 1.3], "Ga3": [8.39, 5.13, 3.94], "Ga4": [1.26, 4.55, 8.1], "Ga5": [6.29, 9.72, 11.12], "Ga6": [4.01, 0.73, 1.12], "Ga7": [6.74, 2.55, 2.58], "Ga8": [10.68, 6.8, 5.81], "Ga9": [8.2, 8.57, 4.91], "Ga10": [0.87, 7.82, 10.65], "Ga11": [3.27, 10.95, 4.59], "Ga12": [10.82, 9.31, 8.26], "Ga13": [5.03, 8.96, 6.16], "Ga14": [10.84, 10.17, 5.41], "Ga15": [7.65, 3.0, 7.92], "In16": [9.28, 6.02, 9.02], "In17": [0.11, 2.49, 3.29], "In18": [4.53, 4.32, 8.61], "In19": [1.58, 4.73, 0.12], "In20": [3.79, 6.86, 1.08], "In21": [5.02, 1.25, 7.4], "In22": [2.47, 7.81, 7.76], "In23": [6.45, 4.66, 0.59], "In24": [7.12, 6.26, 6.6], "In25": [9.94, 1.98, 0.24], "In26": [10.5, 1.49, 8.12], "In27": [7.66, 9.73, 8.04], "In28": [9.11, 10.71, 2.88], "In29": [1.54, -0.77, 1.87], "O30": [0.79, 1.58, 9.8], "O31": [6.65, 2.2, 6.33], "O32": [8.01, 4.81, 7.81], "O33": [10.56, 5.55, 7.14], "O34": [3.7, 5.92, 4.23], "O35": [1.93, 3.27, 3.97], "O36": [2.5, 5.78, 7.56], "O37": [8.74, 2.41, 9.47], "O38": [5.19, 3.3, 3.35], "O39": [0.21, 6.23, 1.0], "O40": [3.24, 0.99, 2.78], "O41": [0.17, 4.73, 9.59], "O42": [0.91, 6.65, 4.17], "O43": [9.47, 10.35, 9.03], "O44": [1.7, 10.01, 4.28], "O45": [2.45, 6.85, 10.43], "O46": [6.78, 5.02, 4.88], "O47": [5.78, 6.3, 1.88], "O48": [5.98, 2.78, 8.81], "O49": [10.55, 3.63, 1.44], "O50": [3.52, 1.16, 5.84], "O51": [9.92, 0.97, 4.46], "O52": [4.34, 8.73, 8.19], "O53": [4.11, 3.74, 6.53], "O54": [4.89, 8.53, 10.82], "O55": [5.25, 6.01, 7.52], "O56": [10.02, 9.07, 4.0], "O57": [6.51, 7.97, 5.59], "O58": [0.98, 3.03, 7.03], "O59": [4.65, 9.75, 4.46], "O60": [8.87, 6.41, 2.65], "O61": [7.66, 8.47, 0.38], "O62": [3.41, 2.37, 0.53], "O63": [7.3, 1.08, 3.52], "O64": [8.87, 6.82, 5.34], "O65": [8.54, 0.46, 0.73], "O66": [9.07, 2.29, 6.86], "O67": [7.85, 4.05, 2.41], "O68": [2.81, 10.54, 0.41], "O69": [7.53, 7.61, 8.38], "O70": [5.66, 10.69, 1.51], "O71": [9.84, 4.11, 4.41], "O72": [6.04, 10.35, 6.89], "O73": [6.3, 2.59, 0.79], "O74": [10.92, 0.94, 1.97], "O75": [0.5, 8.24, 6.59], "O76": [1.64, 9.1, 9.21], "O77": [10.29, 7.79, 9.43], "O78": [2.63, 3.78, 9.35], "O79": [3.59, 0.92, 8.82], "O80": [8.37, 5.52, 10.86], "O81": [0.57, 10.71, 7.01], "O82": [2.87, 4.91, 1.76], "O83": [3.44, 7.96, 5.93], "O84": [5.09, 5.59, 10.27], "O85": [6.61, 10.75, 9.64], "O86": [8.71, 9.92, 6.14], "O87": [10.83, 8.96, 1.07], "O88": [7.55, 9.1, 3.23], "O89": [2.63, 8.15, 2.28], "Zn90": [9.31, 9.74, 10.92], "Zn91": [3.38, 3.04, 2.48], "Zn92": [2.5, 2.79, 5.85], "Zn93": [7.36, 7.53, 2.01], "Zn94": [2.01, 5.19, 3.55], "Zn95": [7.1, 1.61, 10.35], "Zn96": [2.75, 7.88, 4.16], "Zn97": [6.07, 10.35, 3.41], "Zn98": [5.56, 3.35, 5.28], "Zn99": [5.35, 5.39, 3.52], "Zn100": [10.04, 3.86, 6.28], "Zn101": [10.63, 7.55, 2.73], "Zn102": [8.13, 1.13, 5.47], "Zn103": [3.49, 9.87, 9.66], "Zn104": [3.84, 5.79, 6.11], "Cr105": [5.58, 7.35, 9.18]}}, "gap_in_hse06_ev": 2.61, "gap_in_r2scan_ev": 1.39, "levels": [{"charges": "+3/+2", "above_valence_edge_in_hse06_ev": -0.11, "below_conduction_edge_in_hse06_ev": 2.72, "above_valence_edge_in_r2scan_ev": -0.53, "notes_on_hse06": ["Here it lies below the valence edge, so charge +3 is at best metastable."]}, {"charges": "+2/+1", "above_valence_edge_in_hse06_ev": 0.56, "below_conduction_edge_in_hse06_ev": 2.06, "above_valence_edge_in_r2scan_ev": 0.13}, {"charges": "+1/0", "above_valence_edge_in_hse06_ev": 2.1, "below_conduction_edge_in_hse06_ev": 0.51, "above_valence_edge_in_r2scan_ev": 1.51}, {"charges": "0/−1", "above_valence_edge_in_hse06_ev": 3.16, "below_conduction_edge_in_hse06_ev": -0.54, "above_valence_edge_in_r2scan_ev": 2.42, "notes_on_hse06": ["Here it lies above the conduction edge, so charge −1 is at best metastable."]}], "vertical_levels": [{"from_charge": "+3", "to_charge": "+2", "above_valence_edge_in_hse06_ev": 1.88, "below_conduction_edge_in_hse06_ev": 0.73}, {"from_charge": "+2", "to_charge": "+1", "above_valence_edge_in_hse06_ev": 1.72, "below_conduction_edge_in_hse06_ev": 0.89}, {"from_charge": "0", "to_charge": "+1", "above_valence_edge_in_hse06_ev": 0.69, "below_conduction_edge_in_hse06_ev": 1.93}, {"from_charge": "−1", "to_charge": "0", "above_valence_edge_in_hse06_ev": 1.35, "below_conduction_edge_in_hse06_ev": 1.27}], "u_by_charge_in_hse06_ev": {"+1": 1.55, "0": 1.05}, "states_in_hse06": [{"charge": "+3", "unpaired_electrons": 2, "formation_energy_in_r2scan_ev": -2.0, "correction_included_in_hse06_ev": 1.0, "bonds_of_the_added_Cr": "O at 1.73, O at 1.85, O at 1.86, O at 1.88, O at 2.04 Å", "new_bonds_between_anions": ["O52–O72 at 1.43 Å"], "atoms_with_most_spin": [{"atom": "Cr105", "spin": 1.93}], "other_minima": [{"uncorrected_energy_over_this_in_hse06_ev": 0.16, "unpaired_electrons": 0}, {"uncorrected_energy_over_this_in_hse06_ev": 0.25, "unpaired_electrons": 2, "carriers": "some trapped elsewhere in the film"}], "unpaired_electrons_tried_in_either_method": [0, 2], "starts": {"HSE06": 3, "r²SCAN": 15}, "largest_force_ev_per_angstrom": 0.048, "relaxed_positions_of_atoms_that_moved_over_0.15_angstrom": {"Ga1": [2.57, 2.12, 9.83], "Ga5": [6.2, 9.63, 10.96], "Ga13": [5.03, 8.78, 5.72], "Ga14": [10.98, 10.25, 5.35], "Ga15": [7.75, 3.12, 8.19], "In16": [9.38, 5.91, 9.12], "O31": [6.38, 1.61, 6.03], "O32": [7.82, 4.96, 8.05], "O33": [10.44, 5.45, 7.2], "O36": [2.32, 5.81, 7.33], "O40": [3.38, 1.07, 2.75], "O48": [5.99, 2.77, 8.6], "O52": [4.6, 8.95, 8.36], "O54": [4.98, 8.23, 10.62], "O55": [5.05, 6.3, 7.62], "O57": [6.52, 7.82, 5.48], "O59": [4.8, 9.9, 4.34], "O63": [7.39, 1.14, 3.36], "O66": [8.88, 2.37, 6.91], "O68": [2.88, 10.35, 0.5], "O69": [7.1, 7.75, 8.58], "O70": [5.65, 10.69, 1.3], "O72": [5.29, 9.72, 7.37], "O78": [2.72, 3.9, 9.25], "O84": [5.34, 5.68, 10.04], "O86": [8.29, 9.93, 6.2], "Zn95": [7.2, 1.5, 10.52], "Zn96": [2.57, 7.84, 4.21], "Zn97": [6.17, 10.44, 3.17], "Zn98": [5.62, 3.17, 5.25], "Zn103": [3.21, 10.03, 9.62]}}, {"charge": "+2", "unpaired_electrons": 1, "carriers": "on or beside the defect", "lowest_of_the_charges_tried_at_fermi_levels": "below 0.56 eV", "formation_energy_in_r2scan_ev": -2.53, "correction_included_in_hse06_ev": 0.37, "bonds_of_the_added_Cr": "O at 1.62, O at 1.71, O at 1.84, O at 1.86, O at 1.95 Å", "atoms_with_most_spin": [{"atom": "Cr105", "spin": 1.07}, {"atom": "O69", "spin": -0.1, "from_the_added_atom_angstrom": 1.6, "bonds": "Cr at 1.62, In at 2.28 Å"}], "other_minima": [{"uncorrected_energy_over_this_in_hse06_ev": 0.64, "unpaired_electrons": 3, "carriers": "some trapped elsewhere in the film"}, {"uncorrected_energy_over_this_in_hse06_ev": 1.6, "unpaired_electrons": 1}], "unpaired_electrons_tried_in_either_method": [1, 3], "starts": {"HSE06": 4, "r²SCAN": 15}, "largest_force_ev_per_angstrom": 0.034, "relaxed_positions_of_atoms_that_moved_over_0.15_angstrom": {"Ga1": [2.57, 2.06, 9.84], "Ga12": [10.67, 9.22, 8.22], "Ga13": [5.07, 8.95, 5.95], "In16": [9.38, 5.77, 9.07], "In27": [7.52, 9.9, 8.06], "O32": [7.84, 4.88, 7.94], "O36": [2.41, 5.78, 7.43], "O41": [0.25, 4.57, 9.6], "O50": [3.65, 1.27, 5.74], "O52": [4.17, 8.42, 8.63], "O54": [5.13, 8.24, 10.82], "O55": [5.19, 6.23, 7.63], "O68": [2.89, 10.3, 0.48], "O69": [6.89, 7.84, 8.8], "O72": [5.69, 10.16, 7.14], "O76": [1.49, 9.04, 9.18], "O77": [10.18, 7.66, 9.38], "O83": [3.45, 8.09, 6.03], "O84": [5.17, 5.78, 10.1], "O86": [8.51, 9.97, 6.21], "Zn97": [6.14, 10.41, 3.27], "Zn98": [5.57, 3.2, 5.26], "Zn100": [10.19, 3.75, 6.18], "Zn103": [3.18, 9.94, 9.6], "Cr105": [5.39, 7.37, 9.2]}}, {"charge": "+1", "unpaired_electrons": 2, "carriers": "on or beside the defect", "lowest_of_the_charges_tried_at_fermi_levels": "above 0.56 eV and below 2.10 eV", "formation_energy_in_r2scan_ev": -2.4, "correction_included_in_hse06_ev": 0.05, "bonds_of_the_added_Cr": "O at 1.73, O at 1.78, O at 1.86, O at 1.94, O at 1.98 Å", "atoms_with_most_spin": [{"atom": "Cr105", "spin": 1.96}], "unpaired_electrons_tried_in_either_method": [0, 2], "starts": {"HSE06": 1, "r²SCAN": 10}, "largest_force_ev_per_angstrom": 0.03, "relaxed_positions_of_atoms_that_moved_over_0.15_angstrom": {"Ga1": [2.57, 2.05, 9.82], "Ga12": [10.69, 9.22, 8.22], "Ga13": [5.08, 8.95, 5.88], "In16": [9.34, 5.78, 9.08], "In27": [7.51, 9.75, 8.07], "O32": [7.84, 4.84, 7.94], "O33": [10.47, 5.42, 7.17], "O36": [2.33, 5.8, 7.35], "O41": [0.24, 4.58, 9.6], "O52": [4.15, 8.42, 8.6], "O54": [5.12, 8.28, 10.83], "O55": [5.15, 6.13, 7.58], "O59": [4.72, 9.79, 4.28], "O68": [2.87, 10.31, 0.49], "O69": [6.97, 7.72, 8.53], "O70": [5.67, 10.74, 1.36], "O72": [5.73, 10.14, 7.07], "O76": [1.5, 9.03, 9.17], "O77": [10.19, 7.64, 9.37], "O83": [3.44, 8.14, 5.97], "O84": [5.15, 5.74, 10.12], "O86": [8.5, 9.93, 6.2], "Zn97": [6.13, 10.43, 3.23], "Zn100": [10.15, 3.75, 6.2], "Zn103": [3.24, 9.88, 9.64], "Cr105": [5.36, 7.32, 9.16]}}, {"charge": "0", "unpaired_electrons": 3, "carriers": "on or beside the defect", "lowest_of_the_charges_tried_at_fermi_levels": "above 2.10 eV", "formation_energy_in_r2scan_ev": -0.9, "bonds_of_the_added_Cr": "O at 1.89, O at 1.95, O at 1.96, O at 1.98, O at 2.00 Å", "atoms_with_most_spin": [{"atom": "Cr105", "spin": 2.79}], "unpaired_electrons_tried_in_either_method": [1, 3], "starts": {"HSE06": 1, "r²SCAN": 11}, "largest_force_ev_per_angstrom": 0.018, "relaxed_positions_of_atoms_that_moved_over_0.15_angstrom": {"Ga1": [2.58, 2.06, 9.82], "Ga13": [5.07, 8.98, 5.96], "In16": [9.29, 5.85, 9.07], "O32": [7.85, 4.84, 7.93], "O36": [2.28, 5.87, 7.33], "O40": [3.36, 1.08, 2.74], "O52": [4.24, 8.68, 8.34], "O54": [4.98, 8.36, 10.77], "O55": [5.11, 6.11, 7.58], "O59": [4.7, 9.79, 4.31], "O68": [2.83, 10.39, 0.45], "O69": [7.1, 7.68, 8.46], "O83": [3.44, 8.12, 5.9], "Zn97": [6.12, 10.41, 3.24], "Zn103": [3.34, 9.89, 9.62], "Cr105": [5.3, 7.34, 9.13]}}, {"charge": "−1", "unpaired_electrons": 4, "carriers": "on or beside the defect", "formation_energy_in_r2scan_ev": 1.52, "correction_included_in_hse06_ev": 0.18, "bonds_of_the_added_Cr": "O at 1.98, O at 2.00, O at 2.02, O at 2.03 Å", "atoms_with_most_spin": [{"atom": "Cr105", "spin": 3.68}], "other_minima": [{"uncorrected_energy_over_this_in_hse06_ev": 0.23, "unpaired_electrons": 2, "carriers": "some away from the defect"}], "unpaired_electrons_tried_in_either_method": [0, 2, 4], "starts": {"HSE06": 2, "r²SCAN": 13}, "largest_force_ev_per_angstrom": 0.02, "relaxed_positions_of_atoms_that_moved_over_0.15_angstrom": {"Ga5": [6.24, 9.63, 11.01], "O40": [3.39, 1.04, 2.81], "O69": [7.79, 7.55, 8.25], "Cr105": [5.14, 7.29, 9.14]}}]}